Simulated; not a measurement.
{"formula": "Cu3As", "space_group": "I-43d", "property": "plasma frequency and Fermi velocity", "method": {"name": "r²SCAN", "program": "The DFT code and BoltzTraP2 26.3.1", "known_error": "In our tests on 28 metals, its plasma frequencies missed the measured ones by 13% in the median and were mostly too high, most of all in the magnets Fe and FeSn, at 1.7 and 2.6 times the measured."}, "notes": ["BoltzTraP2 interpolated the bands from 328 irreducible k-points. The sums over the Fermi surface are at 300 K, without spin–orbit coupling. The plasma frequency is Drude's, unscreened. All electrons are taken to have one mean free path λ, which isn't calculated. Correlations that make electrons heavier are left out."], "caution": "The crystal's structure or ground state is in some doubt; see the notes after the results.", "values": {"plasma_frequency_eV": 2.17, "rms_fermi_velocity_1e5_m_per_s": 3.47, "resistivity_times_mean_free_path_1e-16_ohm_m2": 40.3}, "structure": {"cell": {"a": 9.572}, "sites": [["Cu", "48e", 0.0313, 0.1177, 0.6824], ["As", "16c", 0.0335, 0.0335, 0.0335]], "relaxed_in": "r²SCAN", "starting_structure": "a measured one from the Crystallography Open Database"}, "ground_state": {"method": "r²SCAN", "program": "dft", "energy_above_hull_meV_per_atom": 7, "magnetic_order": "none"}, "notes_on_the_results": {"notes": ["On their own k-mesh, these sums have 0.20 states per eV and atom at the Fermi level.", "The remaining notes are on the crystal's structure and ground state.", "Learned potentials relaxed some other structures of this formula and put them higher, and DFT didn't calculate them, so one may still be lower."]}, "run_times": {"this_property": ["r²SCAN single point with band energies, 9 runs (32 atoms, 5×5×5 k-mesh): from 24 s (bands at 16 k-points) to 3.7 min (bands at 320 k-points) on 16 vCPUs (AMD EPYC), summing to 21 min.", "BoltzTraP2, band interpolation and Boltzmann transport, 5 runs (32 atoms, 10 bands): from 3 s (16 irreducible k-points) to 7 s (328 irreducible k-points) on 4 vCPUs (AMD EPYC), summing to 21 s.", "Together these used 5.6 vCPU-hours."]}}